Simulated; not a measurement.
{"formula": "Ni3Zn2In", "space_group": "P4/mmm", "property": "relaxed structure and formation energy", "method": {"name": "r²SCAN", "program": "dft", "known_error": "On alloys and other crystals with few anions or none in our tests, it missed measured formation enthalpies by 0.05 eV per atom and volumes by 1.5% on average. Its competing phases and elements may have used any of our builds. Put on one zero, their energies agreed within 0.13 meV per atom in nine of ten, but about one magnetic run in fifty ended in another state."}, "notes": ["A learned potential took the relaxation's first steps, and DFT finished it. No distortion of lower symmetry was looked for, except any that an order of spins or orbitals brings, so the crystal may be unstable against one.", "The hull is built from a list of measured and predicted phases of these elements, in the same method. Most of those were relaxed by a learned potential and then loosely by DFT, which in a few left the potential's cell as it was.", "In our tests the cohesive energies of 22 transition metals missed by 0.4 eV per atom on average, and a compound carries its elements' errors in proportion.", "The states at the Fermi level are averaged over about 0.1 eV.", "A label such as Ni1 counts that element's sites, in the structure's order.", "The formation energy is relative to ferromagnetic fcc Ni, hcp Zn and tetragonal In.", "Our list of phases has no other structure of this formula, so none was compared."], "structure": {"cell": {"a": 2.907, "c": 9.057}, "sites": [["Ni", "1a", 0, 0, 0], ["Ni", "2g", 0, 0, 0.3063], ["Zn", "2h", 0.5, 0.5, 0.1537], ["In", "1d", 0.5, 0.5, 0.5]], "relaxed_in": "r²SCAN", "before_relaxation": {"source": "a calculated one from the Alexandria database", "space_group": "P4/mmm", "cell": {"a": 2.939, "c": 9.233}, "sites": [["Ni", "1a", 0, 0, 0], ["Ni", "2g", 0, 0, 0.3077], ["Zn", "2h", 0.5, 0.5, 0.1538], ["In", "1d", 0.5, 0.5, 0.5]]}}, "values": {"formation_energy_eV_per_atom": -0.18, "energy_above_hull_meV_per_atom": 64, "cohesive_energy_eV_per_atom": 3.4, "band_gap_eV": 0.0, "states_at_fermi_level_per_eV_per_atom": 0.55, "unenhanced_sommerfeld_coefficient_mJ_per_K2_per_mol_of_atoms": 1.29, "density_g_per_cm3": 9.15, "volume_Å3_per_atom": 12.75, "magnetic_order": "none", "dimensions_of_bonding": 3, "is_polar": false, "nearest_neighbours_Å": {"Ni–Zn": 2.48, "Ni–In": 2.7}, "neighbours": {"Ni1": "8 Zn at 2.48 Å and 6 Ni (2 at 2.77 and 4 at 2.91 Å)", "Ni2": "4 Zn at 2.48 Å, 4 In at 2.70 Å and 5 Ni (1 at 2.77 and 4 at 2.91 Å)", "Zn": "8 Ni at 2.48 Å and 5 Zn (1 at 2.78 and 4 at 2.91 Å)", "In": "8 Ni at 2.70 Å and 4 In at 2.91 Å"}, "shortest_distances_of_other_pairs_Å": {"Zn–In": 3.14}, "lowest_mixture_of_other_formulas": [{"formula": "NiZn", "space_group": "P4/mmm", "share_of_atoms": 0.667, "formation_energy_eV_per_atom": -0.254, "structure_is_from": "the Materials Project"}, {"formula": "NiIn", "space_group": "P6/mmm", "share_of_atoms": 0.333, "formation_energy_eV_per_atom": -0.222, "structure_is_from": "the Materials Project"}], "energy_above_that_mixture_meV_per_atom": 64}, "notes_on_the_results": {"notes": ["Weak moments appear on a coarse mesh of k-points, but not on the finest."]}, "run_times": {"relaxation_and_ground_state": ["The learned potential PET-OMat, first guess at the structure, which DFT may not use (6 atoms): 8 s on 4 vCPUs (Intel Xeon).", "r²SCAN single point, 13 runs: from 6 s (6 atoms, 432 k-points, light settings) to 28 s (6 atoms, 1,152 k-points, spin-polarised) on 4 vCPUs (AMD EPYC), summing to 3.3 min.", "r²SCAN relaxation, 3 runs (6 atoms, spin-polarised): from 10 s (486 k-points, 7 steps) to 22 s (1,152 k-points, 6 steps) on 16 vCPUs (AMD EPYC), summing to 49 s.", "r²SCAN single point with band energies (6 atoms, 588 k-points, bands at 256 k-points): 18 s on 4 vCPUs (AMD EPYC).", "Together these used 28 vCPU-minutes."]}}